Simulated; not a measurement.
{"formula": "La4CrOS6", "space_group": "Cm", "property": "band gap", "method": {"name": "HSE06, without phonons or spin–orbit coupling", "program": "dft", "known_error": "In our tests on 44 magnetic insulators of 3d metals, HSE06 missed the measured gap, mostly an edge of absorption, by 0.7 eV on average, and was usually too wide."}, "notes": ["The least direct gap is taken within one spin.", "HSE06's band edges were sought on its k-mesh, at points where the ground state's bands lie at or near their edges, and where its own levels pointed to a narrower gap. So a place that symmetry doesn't fix is usually taken from those bands, and is only rough.", "HSE06 can hold up moments and open a false gap in a compound that is really a metal, as many with one d electron or a mixed valence are.", "Coordinates of k are in the reciprocal axes of the conventional cell.", "The remaining notes are on the crystal's structure and ground state.", "r²SCAN can choose the wrong magnetic order, or give one to a crystal that really has none.", "r²SCAN puts the magnetic metals Cr, Fe and Co too low in energy beside many of their compounds, so this crystal's energy above the hull may be too high."], "caution": "The crystal's structure or ground state is in some doubt; see the notes after the results.", "values": {"band_gap_eV": 1.89, "gap_type": "indirect", "valence_top_at": "zone-boundary point k = (0, 0, 0.5)", "conduction_bottom_at": "Γ", "least_direct_gap_eV": 2.12, "least_direct_gap_at": "near k = (0.68, 0, −0.37)"}, "structure": {"cell": {"a": 16.505, "b": 9.488, "c": 6.832, "beta": 92.08}, "sites": [["La", "2a", 0, 0, 0], ["La", "2a", 0.1329, 0, 0.4745], ["La", "2a", 0.472, 0, 0.9757], ["La", "2a", 0.6052, 0, 0.5129], ["La", "4b", 0.2062, 0.2025, 0.0105], ["La", "4b", 0.4031, 0.2068, 0.5052], ["Cr", "2a", 0.7992, 0, 0.6716], ["Cr", "2a", 0.8016, 0, 0.1741], ["O", "2a", 0.1379, 0, 0.1301], ["O", "2a", 0.4704, 0, 0.6307], ["S", "2a", 0.2708, 0, 0.7295], ["S", "2a", 0.3356, 0, 0.2245], ["S", "2a", 0.6804, 0, 0.9321], ["S", "2a", 0.9247, 0, 0.3815], ["S", "4b", 0.0382, 0.2934, 0.2317], ["S", "4b", 0.0675, 0.2056, 0.729], ["S", "4b", 0.2436, 0.3217, 0.4196], ["S", "4b", 0.3615, 0.3225, 0.8951]], "relaxed_in": "r²SCAN", "starting_structure": "a guess, made by putting other elements into a known structure and scaling its cell"}, "ground_state": {"method": "r²SCAN", "program": "dft", "energy_above_hull_meV_per_atom": 31, "band_gap_eV": 0.43, "magnetic_order": "ferrimagnetic"}, "notes_on_the_results": {"notes": ["Both edges belong to the spin of the positive moments.", "The remaining notes are on the crystal's structure and ground state.", "The crystal's relaxation began in space group P6_3mc with 24 atoms in the primitive cell, and didn't keep that symmetry.", "Its opposed Cr moments are equal, as in an antiferromagnet, and it counts as ferrimagnetic only because no symmetry relates their sites.", "Against the structure on which the magnetic orders were first compared, the lowest one's relaxation strains the crystal by up to 2.1% and shifts atoms by up to 0.18 Å."]}, "run_times": {"this_property": ["HSE06 single point with band energies (24 atoms, 18 k-points, bands at 7 k-points, spin-polarised): 2.2 min on 16 vCPUs (AMD EPYC)."]}}